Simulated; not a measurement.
{"material": "monolayer WSe₂ on Mo(111)", "family": "contacts to monolayer semiconductors", "design": {"channel": "WSe2", "contact": "Mo", "face": "(111)"}, "system": "monolayer WSe₂ on Mo(111)", "channel": "WSe₂", "contact": "Mo", "contact_structure": "bcc", "contact_face": "(111)", "method": "One unstrained sheet on a slab of the contact, relaxed in r²SCAN+rVV10 by our DFT code, with 0.1 eV of Gaussian smearing, from a structure that the learned potential PET-MAD had chosen and relaxed. The free sheet's HSE06 band edges, with spin–orbit shifts from r²SCAN in VASP, are placed by the electrostatic potential at the sheet's innermost atoms. The values are the cells' weighted mean.", "check_against_measurements": {"summary": "Against published spectra of 18 monolayers on clean conductors (such as those of Bruix et al.), hole barriers were 0.20 eV off (root mean square, and 0.64 at worst), and the change from one channel to another 0.13 eV off, while three monolayer transistors' electron barriers (Xing et al. and Liu et al.) were 0.16 to 0.63 eV under the calculated ones. The change from one contact to another is much less sure: in those spectra it was 0.23 eV off, no better than predicting no change (0.20), and in devices, mostly of thicker flakes that were calculated as one sheet, it was 0.34 eV off against 0.42, a gain that rests on one laboratory's series, with only 5 of 14 large calculated changes measured at half their size or more. One more measured contact gave no result, as its relaxation didn't settle. A later comparison, with one spectrum each of MoSSe, WSSe, PtTe₂, phosphorene, arsenene and PbI₂ (such as that of Sakano et al.), was worse: their hole barriers were 0.38 eV off (0.73 for phosphorene), and a change of channel 0.41 eV, against 0.73 for predicting none. Beyond those, only the dichalcogenides of Mo and W, PtSe₂, InSe and GaSe were compared. The other properties, the metallic compounds and most of the other contacts weren't.", "properties": {"electron barrier": {"bar": "missed, with an error of 0.23 eV in a change of contact in spectra, against 0.20 for predicting no change, though it met the bar in devices and, over all the spectra, for a change of channel", "least_change_taken_as_resolved": "0.45 eV"}, "hole barrier": {"bar": "missed, with an error of 0.23 eV in a change of contact in spectra, against 0.20 for predicting no change, though it met the bar in devices and, over all the spectra, for a change of channel", "least_change_taken_as_resolved": "0.45 eV"}}, "failed": {"a barrier's change between two contacts, against spectra": "an error in a change of 0.23 eV, against a bar of 0.40 and 0.20 for predicting no change, though it beat that against devices"}}, "limits": "This is an ideal, clean and static contact to an undoped sheet, unlike a metal that is evaporated straight onto one. The free sheet's edges are moved rigidly, which leaves out the contact's screening of the gap and the mixing of their states. Barriers read from transistors can be far lower. Only pure Fe, Co and Ni have spin, and no charge density wave is looked for. The sheet can shift one thin slab's work function by up to about 0.3 eV.", "caution": "Some of these results are doubtful; see the notes after them.", "definitions": "The electron barrier is the sheet's conduction edge less the Fermi level, and the hole barrier the Fermi level less its valence edge. The spacing is between the two facing planes of atoms. The work of separation parts the two without letting either relax.", "free_sheet": {"structure": "2H", "lattice_A": [3.299, 3.299], "ionisation_energy_eV": 5.229, "electron_affinity_eV": 3.48}, "values": {"electron_barrier_eV": 0.709, "hole_barrier_eV": 1.04, "work_function_of_slab_underside_eV": 4.03, "vacuum_level_change_on_adding_sheet_eV": 0.162, "rigid_work_of_separation_J_per_m2": 1.292, "spacing_between_outer_planes_A": 2.182}, "cells": [{"contact_thickness": "9 planes", "contact_strains": [-0.0184, -0.0184], "area_A2": 65.97, "weight": 0.5, "values": {"electron_barrier_eV": 0.757, "hole_barrier_eV": 0.992, "work_function_of_slab_underside_eV": 3.968, "vacuum_level_change_on_adding_sheet_eV": 0.266, "rigid_work_of_separation_J_per_m2": 1.392, "spacing_between_outer_planes_A": 2.131}, "largest_force_eV_per_A": 0.037, "structure_from_learned_potential": {"cell_A": [[-1.649, 8.57, 0.0], [-6.598, -5.714, 0.0], [0.0, 0.0, 26.657]], "symbols": ["W", "Se", "Se", "W", "Se", "Se", "W", "Se", "Se", "W", "Se", "Se", "W", "Se", "Se", "W", "Se", "Se", "W", "Se", "Se", "Mo", "Mo", "Mo", "Mo", "Mo", "Mo", "Mo", "Mo", "Mo", "Mo", "Mo", "Mo", "Mo", "Mo", "Mo", "Mo", "Mo", "Mo", "Mo", "Mo", "Mo", "Mo", "Mo", "Mo", "Mo", "Mo", "Mo", "Mo", "Mo", "Mo", "Mo", "Mo", "Mo", "Mo", "Mo", "Mo"], "positions_A": [[-5.721, 4.168, 17.985], [-5.743, 6.108, 19.638], [-5.748, 6.107, 16.362], [-7.385, 7.106, 17.979], [-7.366, 8.984, 19.649], [-7.439, 8.976, 16.225], [-4.091, 7.089, 17.986], [-4.122, 8.98, 19.646], [-4.072, 8.928, 16.195], [-5.74, 9.919, 17.942], [-5.746, 11.786, 19.653], [-5.73, 11.86, 16.228], [-0.786, 7.044, 17.996], [-0.811, 8.967, 19.642], [-0.801, 8.958, 16.361], [-2.5, 9.915, 17.974], [-2.445, 11.827, 19.644], [-2.448, 11.836, 16.348], [-4.119, 12.762, 17.997], [-4.102, 14.677, 19.657], [-4.093, 14.671, 16.335], [-0.841, 4.297, 13.959], [-4.132, 1.42, 14.194], [0.008, -0.005, 13.958], [-3.283, -2.861, 13.945], [-6.562, 0.972, 13.239], [-3.299, 3.768, 13.239], [-5.776, -3.332, 13.219], [-2.503, -0.456, 13.248], [-5.773, 3.333, 12.364], [-2.474, 6.19, 12.364], [-4.948, -0.952, 12.364], [-1.649, 1.904, 12.364], [-3.299, -2.857, 11.394], [0.0, 0.0, 11.394], [-4.124, 1.428, 11.394], [-0.825, 4.285, 11.394], [-2.474, -0.476, 10.472], [-5.773, -3.333, 10.472], [-3.299, 3.809, 10.472], [-6.598, 0.952, 10.472], [-1.649, 1.904, 9.53], [-4.948, -0.952, 9.53], [-2.474, 6.19, 9.53], [-5.773, 3.333, 9.53], [-0.825, 4.285, 8.532], [-4.124, 1.428, 8.532], [0.0, 0.0, 8.532], [-3.299, -2.857, 8.532], [-6.598, 0.952, 7.729], [-3.299, 3.809, 7.729], [-5.773, -3.333, 7.729], [-2.474, -0.476, 7.729], [-5.773, 3.333, 7.0], [-2.474, 6.19, 7.0], [-4.948, -0.952, 7.0], [-1.649, 1.904, 7.0]]}, "structure_after_dft": {"cell_A": [[-1.649, 8.57, 0.0], [-6.598, -5.714, 0.0], [0.0, 0.0, 26.657]], "symbols": ["W", "Se", "Se", "W", "Se", "Se", "W", "Se", "Se", "W", "Se", "Se", "W", "Se", "Se", "W", "Se", "Se", "W", "Se", "Se", "Mo", "Mo", "Mo", "Mo", "Mo", "Mo", "Mo", "Mo", "Mo", "Mo", "Mo", "Mo", "Mo", "Mo", "Mo", "Mo", "Mo", "Mo", "Mo", "Mo", "Mo", "Mo", "Mo", "Mo", "Mo", "Mo", "Mo", "Mo", "Mo", "Mo", "Mo", "Mo", "Mo", "Mo", "Mo", "Mo"], "positions_A": [[-5.674, 4.184, 17.937], [-5.751, 6.142, 19.574], [-5.766, 6.157, 16.347], [-7.385, 7.206, 17.934], [-7.362, 9.058, 19.611], [-7.511, 9.008, 16.066], [-4.067, 7.135, 17.948], [-4.156, 9.014, 19.602], [-4.046, 8.916, 16.063], [-5.751, 9.957, 17.887], [-5.722, 11.81, 19.605], [-5.696, 11.96, 16.085], [-0.786, 7.062, 17.953], [-0.81, 9.017, 19.576], [-0.782, 9.012, 16.342], [-2.537, 9.922, 17.929], [-2.432, 11.864, 19.574], [-2.444, 11.85, 16.338], [-4.133, 12.826, 17.952], [-4.099, 14.722, 19.635], [-4.094, 14.717, 16.248], [-0.822, 4.303, 14.021], [-4.119, 1.416, 14.276], [-0.018, 0.005, 14.016], [-3.285, -2.873, 14.012], [-6.573, 0.969, 13.29], [-3.296, 3.778, 13.292], [-5.774, -3.332, 13.247], [-2.502, -0.467, 13.29], [-5.773, 3.333, 12.386], [-2.474, 6.19, 12.386], [-4.948, -0.952, 12.386], [-1.649, 1.904, 12.386], [-3.299, -2.857, 11.452], [0.0, 0.0, 11.452], [-4.124, 1.428, 11.452], [-0.825, 4.285, 11.452], [-2.474, -0.476, 10.493], [-5.773, -3.333, 10.493], [-3.299, 3.809, 10.493], [-6.598, 0.952, 10.493], [-1.649, 1.904, 9.583], [-4.948, -0.952, 9.583], [-2.474, 6.19, 9.583], [-5.773, 3.333, 9.583], [-0.825, 4.285, 8.564], [-4.124, 1.428, 8.564], [0.0, 0.0, 8.564], [-3.299, -2.857, 8.564], [-6.598, 0.952, 7.818], [-3.299, 3.809, 7.818], [-5.773, -3.333, 7.818], [-2.474, -0.476, 7.818], [-5.773, 3.333, 7.065], [-2.474, 6.19, 7.065], [-4.948, -0.952, 7.065], [-1.649, 1.904, 7.065]]}}, {"contact_thickness": "10 planes", "contact_strains": [-0.0184, -0.0184], "area_A2": 65.97, "weight": 0.5, "values": {"electron_barrier_eV": 0.661, "hole_barrier_eV": 1.088, "work_function_of_slab_underside_eV": 4.092, "vacuum_level_change_on_adding_sheet_eV": 0.057, "rigid_work_of_separation_J_per_m2": 1.192, "spacing_between_outer_planes_A": 2.233}, "largest_force_eV_per_A": 0.037, "structure_from_learned_potential": {"cell_A": [[-1.649, 8.57, 0.0], [-6.598, -5.714, 0.0], [0.0, 0.0, 27.581]], "symbols": ["W", "Se", "Se", "W", "Se", "Se", "W", "Se", "Se", "W", "Se", "Se", "W", "Se", "Se", "W", "Se", "Se", "W", "Se", "Se", "Mo", "Mo", "Mo", "Mo", "Mo", "Mo", "Mo", "Mo", "Mo", "Mo", "Mo", "Mo", "Mo", "Mo", "Mo", "Mo", "Mo", "Mo", "Mo", "Mo", "Mo", "Mo", "Mo", "Mo", "Mo", "Mo", "Mo", "Mo", "Mo", "Mo", "Mo", "Mo", "Mo", "Mo", "Mo", "Mo", "Mo", "Mo", "Mo", "Mo"], "positions_A": [[-10.771, -1.544, 18.914], [-10.796, 0.382, 20.56], [-10.781, 0.376, 17.292], [-12.477, 1.333, 18.899], [-12.424, 3.243, 20.567], [-12.437, 3.253, 17.271], [-9.104, 1.306, 18.912], [-9.129, 3.24, 20.562], [-9.133, 3.232, 17.272], [-10.769, 4.233, 18.9], [-10.755, 6.11, 20.572], [-10.828, 6.104, 17.138], [-5.852, 1.325, 18.92], [-5.843, 3.24, 20.581], [-5.838, 3.228, 17.258], [-7.484, 4.216, 18.91], [-7.51, 6.109, 20.57], [-7.458, 6.063, 17.123], [-9.13, 7.04, 18.861], [-9.131, 8.913, 20.575], [-9.111, 8.984, 17.166], [-0.838, 4.282, 15.078], [-4.138, 1.431, 14.874], [0.023, -0.006, 14.864], [-3.3, -2.857, 14.859], [-6.597, 0.914, 14.142], [-3.272, 3.827, 14.151], [-5.798, -3.319, 14.155], [-2.476, -0.473, 14.128], [-5.773, 3.333, 13.289], [-2.474, 6.19, 13.289], [-4.948, -0.952, 13.289], [-1.649, 1.904, 13.289], [-3.299, -2.857, 12.335], [0.0, 0.0, 12.335], [-4.124, 1.428, 12.335], [-0.825, 4.285, 12.335], [-2.474, -0.476, 11.376], [-5.773, -3.333, 11.376], [-3.299, 3.809, 11.376], [-6.598, 0.952, 11.376], [-1.649, 1.904, 10.454], [-4.948, -0.952, 10.454], [-2.474, 6.19, 10.454], [-5.773, 3.333, 10.454], [-0.825, 4.285, 9.517], [-4.124, 1.428, 9.517], [0.0, 0.0, 9.517], [-3.299, -2.857, 9.517], [-6.598, 0.952, 8.497], [-3.299, 3.809, 8.497], [-5.773, -3.333, 8.497], [-2.474, -0.476, 8.497], [-5.773, 3.333, 7.724], [-2.474, 6.19, 7.724], [-4.948, -0.952, 7.724], [-1.649, 1.904, 7.724], [-3.299, -2.857, 7.0], [0.0, 0.0, 7.0], [-4.124, 1.428, 7.0], [-0.825, 4.285, 7.0]]}, "structure_after_dft": {"cell_A": [[-1.649, 8.57, 0.0], [-6.598, -5.714, 0.0], [0.0, 0.0, 27.581]], "symbols": ["W", "Se", "Se", "W", "Se", "Se", "W", "Se", "Se", "W", "Se", "Se", "W", "Se", "Se", "W", "Se", "Se", "W", "Se", "Se", "Mo", "Mo", "Mo", "Mo", "Mo", "Mo", "Mo", "Mo", "Mo", "Mo", "Mo", "Mo", "Mo", "Mo", "Mo", "Mo", "Mo", "Mo", "Mo", "Mo", "Mo", "Mo", "Mo", "Mo", "Mo", "Mo", "Mo", "Mo", "Mo", "Mo", "Mo", "Mo", "Mo", "Mo", "Mo", "Mo", "Mo", "Mo", "Mo", "Mo"], "positions_A": [[-10.759, -1.539, 18.884], [-10.777, 0.399, 20.522], [-10.753, 0.403, 17.25], [-12.473, 1.334, 18.869], [-12.405, 3.257, 20.524], [-12.418, 3.249, 17.235], [-9.072, 1.312, 18.879], [-9.12, 3.25, 20.521], [-9.13, 3.252, 17.241], [-10.76, 4.266, 18.868], [-10.748, 6.137, 20.542], [-10.83, 6.121, 17.068], [-5.843, 1.354, 18.89], [-5.822, 3.256, 20.562], [-5.822, 3.245, 17.182], [-7.451, 4.23, 18.882], [-7.5, 6.116, 20.54], [-7.44, 6.058, 17.072], [-9.118, 7.057, 18.848], [-9.104, 8.932, 20.545], [-9.082, 9.015, 17.097], [-0.837, 4.282, 15.09], [-4.14, 1.448, 14.883], [0.04, -0.001, 14.879], [-3.32, -2.877, 14.87], [-6.608, 0.924, 14.146], [-3.273, 3.814, 14.15], [-5.792, -3.31, 14.154], [-2.473, -0.475, 14.136], [-5.773, 3.333, 13.29], [-2.474, 6.19, 13.29], [-4.948, -0.952, 13.29], [-1.649, 1.904, 13.29], [-3.299, -2.857, 12.33], [0.0, 0.0, 12.33], [-4.124, 1.428, 12.33], [-0.825, 4.285, 12.33], [-2.474, -0.476, 11.441], [-5.773, -3.333, 11.441], [-3.299, 3.809, 11.441], [-6.598, 0.952, 11.441], [-1.649, 1.904, 10.453], [-4.948, -0.952, 10.453], [-2.474, 6.19, 10.453], [-5.773, 3.333, 10.453], [-0.825, 4.285, 9.558], [-4.124, 1.428, 9.558], [0.0, 0.0, 9.558], [-3.299, -2.857, 9.558], [-6.598, 0.952, 8.546], [-3.299, 3.809, 8.546], [-5.773, -3.333, 8.546], [-2.474, -0.476, 8.546], [-5.773, 3.333, 7.785], [-2.474, 6.19, 7.785], [-4.948, -0.952, 7.785], [-1.649, 1.904, 7.785], [-3.299, -2.857, 7.049], [0.0, 0.0, 7.049], [-4.124, 1.428, 7.049], [-0.825, 4.285, 7.049]]}}], "notes_on_the_results": {"notes": ["the sheet is chemically bound, by over 1 J/m², so mixed states may lie in its gap, and the barriers only say where the free sheet's edges would lie"]}, "run_times": ["starting structure from the learned potential PET-MAD, 2 runs (57 to 61 atoms): 39 to 60 s each on 16 vCPUs (AMD EPYC).", "r²SCAN+rVV10 relaxation in our DFT code, 2 runs (57 to 61 atoms): 302 to 424 s each on 16 vCPUs (AMD EPYC).", "r²SCAN+rVV10 single point in our DFT code, 2 runs (57 to 61 atoms): 134 to 189 s each on 16 vCPUs (AMD EPYC).", "r²SCAN+rVV10 single points on the whole and its two parts in our DFT code, 2 runs (57 to 61 atoms): 201 to 203 s each on 16 vCPUs (AMD EPYC, Intel Xeon)."]}